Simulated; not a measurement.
{"formula": "Sr3Pd2Ga4", "space_group": "C2/m", "property": "Bader charges", "method": {"name": "r²SCAN, with Bader's analysis of the density", "program": "our DFT code", "known_error": "In our tests on over 100 crystals, our DFT code's and VASP's mean charges of an element differed by 0.01 e in the median, and by about 0.3 e at most, in perchlorates, where our DFT code's match a calculation with all the electrons."}, "notes": ["Sites are numbered by element in the order of the structure's list, and are given only where an element's atoms differ by 0.05 e or more.", "A Bader charge is not an oxidation state: in a salt it's usually smaller, and in an alloy it also counts how the atoms share the space.", "Our own script averages the atoms' charges, and gives any maximum of the density on a bond between two like atoms of a non-metal or metalloid to those atoms.", "Electrons between the atoms, as in an electride, count as an atom's unless the density has a maximum there."], "values": {"mean_charges_e": {"Sr": 1.38, "Pd": -1.13, "Ga": -0.48}, "charges_of_unlike_sites_e": {"Ga1": -0.39, "Ga2": -0.56}, "mean_basin_volumes_Å3": {"Sr": 20.1, "Pd": 29.6, "Ga": 26.0}}, "structure": {"cell": {"a": 11.827, "b": 4.337, "c": 8.862, "beta": 100.45}, "sites": [["Sr", "2a", 0, 0, 0], ["Sr", "4i", 0.3282, 0, 0.3374], ["Pd", "4i", 0.3888, 0, 0.7228], ["Ga", "4i", 0.0511, 0, 0.3828], ["Ga", "4i", 0.2751, 0, 0.9404]], "relaxed_in": "r²SCAN", "starting_structure": "a calculated one from the Alexandria database"}, "ground_state": {"method": "r²SCAN", "program": "our DFT code", "energy_above_hull_meV_per_atom": 46, "magnetic_order": "none"}, "run_times": {"this_property": ["Our DFT code, r²SCAN single point with Bader charges (9 atoms, 450 k-points): 15 s on 16 vCPUs (AMD EPYC)."]}}